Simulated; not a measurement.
{"series": "Knocking atoms off bare monoclinic HfO₂(-111), then modified (added HBr: 9 in the cell, or 6.9 per nm²), along the normal", "what_changes": "the kicked atoms", "about": "These values are gathered from the members' own records, and the series may have further members that aren't given here. A pair of members is compared in the methods that have both. The methods disagree on it if two put it in opposite orders, each by more than any stated margin, and it's otherwise too close to tell if one is within that margin. Signs are counted likewise. A percentage is null where the mean size is within the margin. Agreement between methods doesn't show that they're right.", "quantities": [{"quantity": "the least kick that takes it off, in eV", "methods_and_checks": ["Molecular dynamics in r²SCAN in VASP, on few k-points, with each threshold found to within 3%. Where surfaces are compared, each has one site, chosen for its few bonds to the host, and beside a foreign atom if any is. It needn't be the easiest site. A group's atoms all get the same velocity, and the threshold for a recoil of just one of them could be quite different. A sample was searched again in other functionals. Three thresholds in r²SCAN were checked against electron-beam damage. A threshold's largest part is the energy to free an atom, which was checked by 24 elements' cohesive energies, without zero-point or spin–orbit terms. In r²SCAN those are a mean of 0.36 eV (6%) off, and the differences between elements 0.51 eV (25%), of which 94% have the right sign. The three thresholds meet the marks that were set beforehand, and those differences miss theirs, of 20%. Neither check has a surface of this sort, so it's unchecked."], "members": [{"member": "HBr from atom 120, with 0 bonds to the rest", "r²SCAN": 0.301}, {"member": "HfBr from atom 79, with 6 bonds to Br and O", "note": "HfBr₂(OH)₂ leaves. Its own record lists doubts.", "r²SCAN": 18.1}]}, {"quantity": "the frozen removal energy, in eV", "methods_and_checks": ["In VASP, on few k-points. The energy to take the kicked atoms far away with every atom frozen, theirs and the slab's, as single points on the r²SCAN structure. The slab and the free atoms are each neutral, and each the lowest that a few starting spins led to. The other methods start from r²SCAN's electronic states, and only rVV10 has long-range dispersion. Nothing relaxes, so it's more than a desorption energy. It can't be measured."], "members": [{"member": "HBr from atom 120, with 0 bonds to the rest", "r²SCAN": 0.36, "r²SCAN+rVV10": 0.48, "PBEsol": 0.43, "RPBE": 0.13, "HSE06": 0.28}, {"member": "HfBr from atom 79, with 6 bonds to Br and O", "note": "Its own record lists doubts.", "r²SCAN": 20.33, "r²SCAN+rVV10": 20.86, "PBEsol": 20.15, "RPBE": 17.53, "HSE06": 20.36}], "agreement": {"margin": 0.1, "all methods": {"on_each_member's_sign": {"agree": 2, "disagree": 0}, "on_each_pair's_order": {"agree": 1, "disagree": 0}}, "r²SCAN+rVV10 against r²SCAN": {"on_each_member's_sign": {"agree": 2, "disagree": 0}, "on_each_pair's_order": {"agree": 1, "disagree": 0}, "mean_difference": 0.325, "mean_absolute_difference_as_percent_of_the_mean_size": 3.1, "mean_absolute_difference_in_changes_between_members_as_percent_of_their_mean_size": 2.1}, "PBEsol against r²SCAN": {"on_each_member's_sign": {"agree": 2, "disagree": 0}, "on_each_pair's_order": {"agree": 1, "disagree": 0}, "mean_difference": -0.055, "mean_absolute_difference_as_percent_of_the_mean_size": 1.2, "mean_absolute_difference_in_changes_between_members_as_percent_of_their_mean_size": 1.3}, "RPBE against r²SCAN": {"on_each_member's_sign": {"agree": 2, "disagree": 0}, "on_each_pair's_order": {"agree": 1, "disagree": 0}, "mean_difference": -1.51, "mean_absolute_difference_as_percent_of_the_mean_size": 14.6, "mean_absolute_difference_in_changes_between_members_as_percent_of_their_mean_size": 12.9}, "HSE06 against r²SCAN": {"on_each_member's_sign": {"agree": 2, "disagree": 0}, "on_each_pair's_order": {"agree": 1, "disagree": 0}, "mean_difference": -0.025, "mean_absolute_difference_as_percent_of_the_mean_size": 0.5, "mean_absolute_difference_in_changes_between_members_as_percent_of_their_mean_size": 0.6}}}]}